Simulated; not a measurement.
{"formula": "SrGeV2O8", "space_group": "C2/c", "property": "Seebeck coefficient against doping and temperature", "of": {"carriers": "electrons"}, "method": {"name": "Boltzmann equation at a constant relaxation time, on HSE06's bands with spin–orbit coupling, as our own script fitted them to its levels and r²SCAN's", "program": "The DFT code and BoltzTraP2 26.3.1", "known_error": "In our only tests with gaps over 1 eV in r²SCAN, on three oxides and TiCoSb, whose gaps reach 2.2 eV, it fell short of all 14 measured coefficients, typically by a third."}, "notes": ["BoltzTraP2 interpolated the bands from 301 k-points that symmetry leaves distinct, and misses further points near the edges by about 2 meV.", "Each mass is that of one parabolic band with as many electrons and the same conductivity or Seebeck coefficient.", "While one sign of carrier conducts, the coefficient depends on how the relaxation time changes with energy, and not on its length. The second set of values has scattering in proportion to the density of states, which in doped crystals missed measurements by more, nearly always falling short, and sometimes had the wrong sign.", "Doping only moves the Fermi level in the static crystal's bands, which is crude at 10²¹ per cm³. Phonon drag and polarons are left out, and whether the crystal can be so doped or so heated isn't calculated.", "The remaining notes are on the crystal's structure and ground state.", "In our tests on thirteen oxides of pentavalent V, the gap in r²SCAN was from 13% narrower than the measured one to 30% wider, and more often wider."], "caution": "Some of these results are doubtful; see the notes after them.", "values": {"net_doping_per_cm3": [1e+18, 1e+19, 1e+20, 1e+21], "seebeck_coefficient_microvolt_per_K": {"300 K": [-730, -532, -334, -145], "600 K": [-784, -586, -387, -187], "900 K": [-802, -603, -404, -202]}, "seebeck_coefficient_with_scattering_by_density_of_states_microvolt_per_K": {"300 K": [-710, -512, -317, -148], "600 K": [-793, -595, -397, -202], "900 K": [-813, -614, -416, -214]}, "seebeck_coefficient_by_axis_microvolt_per_K": {"best conducting": {"300 K": [-738, -540, -342, -155], "600 K": [-791, -593, -394, -194], "900 K": [-806, -608, -409, -205]}, "second": {"300 K": [-714, -516, -317, -121], "600 K": [-763, -564, -366, -166], "900 K": [-787, -588, -390, -189]}, "third": {"300 K": [-698, -499, -300, -103], "600 K": [-749, -551, -352, -154], "900 K": [-782, -584, -386, -188]}}, "conductivity_over_relaxation_time_1e18_per_ohm_m_s": {"300 K": [0.0083, 0.083, 0.82, 7.6], "600 K": [0.0073, 0.073, 0.73, 7.0], "900 K": [0.0065, 0.065, 0.65, 6.3]}, "conductivity_over_relaxation_time_by_axis_1e18_per_ohm_m_s": {"best conducting": {"300 K": [0.018, 0.18, 1.8, 17], "600 K": [0.017, 0.17, 1.7, 16], "900 K": [0.015, 0.15, 1.5, 15]}, "second": {"300 K": [0.0059, 0.059, 0.58, 5.0], "600 K": [0.0044, 0.044, 0.44, 4.0], "900 K": [0.0036, 0.036, 0.36, 3.3]}, "third": {"300 K": [0.0013, 0.013, 0.13, 1.0], "600 K": [0.00088, 0.0088, 0.087, 0.74], "900 K": [0.00069, 0.0069, 0.068, 0.61]}}, "fermi_level_above_the_conduction_band_bottom_eV": {"300 K": [-0.16, -0.1, -0.04, 0.04], "600 K": [-0.37, -0.25, -0.13, 0.0], "900 K": [-0.59, -0.41, -0.23, -0.04]}, "conductivity_mass_in_electron_masses": {"300 K": [3.4, 3.4, 3.4, 3.7], "600 K": [3.8, 3.8, 3.9, 4.0], "900 K": [4.3, 4.3, 4.3, 4.5]}, "seebeck_mass_in_electron_masses": {"300 K": [6.2, 6.2, 6.2, 5.8], "600 K": [4.7, 4.7, 4.7, 4.3], "900 K": [3.6, 3.6, 3.6, 3.3]}, "highest_power_factor_over_relaxation_time_1e10_W_per_m_K2_s": {"300 K": 16, "600 K": 25, "900 K": 26}, "doping_at_that_power_factor_per_cm3": {"300 K": 8e+20, "600 K": 1e+21, "900 K": 1e+21}, "seebeck_coefficient_at_that_power_factor_microvolt_per_K": {"300 K": -166, "600 K": -187, "900 K": -202}, "gap_of_these_bands_eV": 4.73}, "structure": {"cell": {"a": 16.304, "b": 5.492, "c": 8.427, "beta": 119.12}, "sites": [["Sr", "4e", 0, 0.669, 0.25], ["Ge", "4c", 0.25, 0.25, 0], ["V", "8f", 0.1469, 0.2305, 0.2655], ["O", "8f", 0.0405, 0.28, 0.0954], ["O", "8f", 0.1444, 0.0536, 0.8613], ["O", "8f", 0.1686, 0.4755, 0.414], ["O", "8f", 0.2274, 0.225, 0.1954]], "relaxed_in": "r²SCAN", "starting_structure": "a guess, made by putting other elements into another crystal's structure, and relaxing or resizing it with learned potentials"}, "ground_state": {"method": "r²SCAN", "program": "dft", "energy_above_hull_meV_per_atom": 0, "magnetic_order": "none"}, "notes_on_the_results": {"notes": ["The bands are r²SCAN's, corrected by a fit to HSE06's own levels at 36 k-points. Near the edges the fit misses a point that is left out of it by about 2 meV, on average.", "The bands have a gap of 4.73 eV, against a gap of 3.55 eV in r²SCAN with spin–orbit coupling.", "Within 0.3 eV of their bottom, the conduction bands have minima at a point near k = (0.92, 0.36, 0.02) (2 valleys). Here k is in the reciprocal axes of the conventional cell. Valleys with a barrier of under 15 meV between them count as one.", "The values without an axis are for grains of all orientations side by side. In so low a symmetry the axes are the conductivity's principal ones, which are found anew at each doping and temperature. It can conduct under 5% as well along the third as it does at best, so the coefficient there is of little use.", "The highest power factor is sought among the dopings of 10¹⁷ to 10²¹ per cm³ that give the coefficient the carriers' own sign, and leave the Fermi level within 0.5 eV of the gap. At 600 and 900 K it is still rising at one of those limits."]}, "run_times": {"this_property": ["r²SCAN+SOC single point with band energies, 8 runs (24 atoms, 36 k-points): from 14 s (bands at 6 k-points) to 99 s (bands at 64 k-points) on 16 vCPUs, summing to 6.0 min.", "Gaussian-process model of a hybrid's correction to the bands, 3 runs: 2 to 3 s each on 4 vCPUs (AMD EPYC), summing to 7 s.", "HSE06+SOC single point with band energies, 3 runs (24 atoms, 12 k-points, light settings): from 90 s (bands at 12 k-points) to 2.5 min (bands at 9 k-points) on 32 vCPUs, summing to 6.3 min.", "BoltzTraP2, band interpolation and Boltzmann transport (24 atoms, 24 bands, 301 irreducible k-points): 7 s on 4 vCPUs (AMD EPYC).", "BoltzTraP2, band interpolation and search for valleys (24 atoms, 24 bands, 301 irreducible k-points): 3 s on 4 vCPUs (AMD EPYC).", "Together these used 5.0 vCPU-hours."]}}